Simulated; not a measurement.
{"formula": "LiBH4", "space_group": "Pnma", "property": "refractive index and optical absorption", "method": {"name": "r²SCAN by independent particles, moved to HSE06's gap, without excitons, local fields, phonons or spin–orbit coupling", "program": "dft", "known_error": "In our tests on 54 crystals with direct gaps over 1.2 eV, it missed the refractive index measured below the gap by 3% on average, while Abbe numbers were about a quarter too high, and absorption near the edge was often only half the measured."}, "notes": ["The onsets share the error of HSE06's gap. In our tests on 19 crystals other than halides to which it gave over 6 eV, HSE06 missed the measured gap, mostly an edge of absorption, by 0.65 eV on average, and was usually too narrow.", "The remaining notes are on the crystal's structure and ground state.", "The gap in r²SCAN is typically 20 to 30% too narrow, by our tests."], "values": {"refractive_index_at_long_wavelengths": 1.55, "electronic_permittivity": 2.4, "refractive_index_at_589_nm": 1.56, "refractive_index_at_589_nm_by_polarisation": {"along a": 1.56, "along b": 1.58, "along c": 1.56}, "birefringence_at_long_wavelengths": 0.018, "birefringence_at_589_nm": 0.019, "abbe_number": 51, "onset_of_direct_absorption_at_1_per_μm_eV": 8.46, "onset_above_band_gap_eV": 0.03, "onset_of_direct_absorption_at_10_per_μm_eV": 8.75, "direct_absorption_at_589_nm_per_μm": 0, "efficiency_of_an_ideal_solar_cell_0.5_μm_thick_by_direct_absorption_percent": 0.0}, "structure": {"cell": {"a": 7.189, "b": 4.369, "c": 6.548}, "sites": [["Li", "4c", 0.1563, 0.25, 0.1138], ["B", "4c", 0.3105, 0.25, 0.4257], ["H", "4c", 0.4038, 0.25, 0.2695], ["H", "4c", 0.4105, 0.25, 0.5757], ["H", "8d", 0.2099, 0.0258, 0.4243]], "relaxed_in": "r²SCAN", "starting_structure": "a calculated one from the Materials Project"}, "ground_state": {"method": "r²SCAN", "program": "dft", "energy_above_hull_meV_per_atom": 0, "magnetic_order": "none"}, "notes_on_the_results": {"notes": ["Every transition is moved up by 0.82 eV, which makes the least direct gap 8.43 eV, as in HSE06. That is also its band gap.", "The transition across r²SCAN's least direct gap, at Γ, is allowed: its Kane energy 2|p|²/m is 2.04 eV, as a mean over polarisations (0.00 along a, 6.1 along b and 0.00 along c).", "Some polarisation reaches 1 per μm at 8.43 eV, and at 8.75 eV all of them do, a spread of 0.32 eV. By axis, it is first reached at 8.75 eV along a, 8.43 eV along b and 8.68 eV along c.", "Up to 15 eV, the mean ε₂, smoothed, has a peak of 6.6 at 9.9 eV."]}, "run_times": {"this_property": ["HSE06 single point with band energies (24 atoms, 45 k-points, bands at 8 k-points): 8 s on 16 vCPUs (AMD EPYC).", "r²SCAN single point with independent-particle optics, 2 runs (24 atoms, 90 k-points): 8 s (1 k-point for the optics, 46 empty bands) and 90 s (63 empty bands) on 4 vCPUs (AMD EPYC).", "Together these used 8.7 vCPU-minutes."]}}